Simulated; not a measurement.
{"formula": "ScCu4Si2", "space_group": "R-3m", "property": "Bader charges", "method": {"name": "r²SCAN, with Bader's analysis of the density", "program": "our DFT code", "known_error": "In our tests on over 100 crystals, our DFT code's and VASP's mean charges of an element differed by 0.01 e in the median, and by about 0.3 e at most, in perchlorates, where our DFT code's match a calculation with all the electrons."}, "notes": ["Sites are numbered by element in the order of the structure's list, and are given only where an element's atoms differ by 0.05 e or more.", "A Bader charge is not an oxidation state: in a salt it's usually smaller, and in an alloy it also counts how the atoms share the space.", "Our own script averages the atoms' charges, and gives any maximum of the density on a bond between two like atoms of a non-metal or metalloid to those atoms.", "Electrons between the atoms, as in an electride, count as an atom's unless the density has a maximum there."], "structure": {"cell": {"a": 3.984, "c": 21.173}, "sites": [["Sc", "3a", 0, 0, 0], ["Cu", "6c", 0, 0, 0.1384], ["Cu", "6c", 0, 0, 0.4267], ["Si", "6c", 0, 0, 0.2525]], "relaxed_in": "r²SCAN", "starting_structure": "a calculated one from the Alexandria database"}, "values": {"mean_charges_e": {"Sc": 1.6, "Cu": -0.18, "Si": -0.45}, "charges_of_unlike_sites_e": {"Cu1": -0.03, "Cu2": -0.33}, "mean_basin_volumes_Å3": {"Sc": 11.2, "Cu": 12.8, "Si": 17.3}}, "ground_state": {"method": "r²SCAN", "program": "our DFT code", "energy_above_hull_meV_per_atom": 65, "magnetic_order": "none"}, "notes_on_the_results": {"notes": ["The remaining notes are on the crystal's structure and ground state.", "Another structure of this formula, one from Alexandria in space group P4_2/mnm, lies 52 meV per atom below the crystal."]}, "run_times": {"this_property": ["Our DFT code, r²SCAN single point with Bader charges (7 atoms, 1,323 k-points): 50 s on 4 vCPUs (Intel Xeon)."]}}